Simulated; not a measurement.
{"series": "Selective deposition: a molecule's loss from a layer of each inhibitor on bare C54-TiSi₂(001), by H₂ [hydrogen]", "what_changes": "the inhibitor", "about": "These values are gathered from the members' own records, and the series may have further members that aren't given here. A pair of members is compared in the methods that have both. The methods disagree on it if two put it in opposite orders, each by more than any stated margin, and it's otherwise too close to tell if one is within that margin. Signs are counted likewise. A percentage is null where the mean size is within the margin. Agreement between methods doesn't show that they're right.", "quantities": [{"quantity": "the energy of the fastest reaction's top, from the reactants, in eV", "methods_and_checks": ["Each member is the first loss from one small, full layer, of a molecule from its better-held half (or of the nearest pairs, for a disulfide). A molecule's going back as it came is left out of the losses by heat. Which sorts were searched depends on what lies near those molecules, such as a proton of the face's, so a difference between members may be their packings' doing. A lower path, or another reaction altogether, may exist. Plane-wave PAW DFT on slabs in the DFT code. Learned potentials proposed the structures, r²SCAN+rVV10 converged them, and any other method is a single point on those. Energies have no zero-point terms. The fastest of the searched reactions is taken for each member, by transition-state theory at 250 °C and 10 Pa, so its sort can change along the series. No rate can exceed the gas's collisions with a site. A star marks what is bound to the surface, and an amorphous face is one small patch, whose sites may not be typical. A product can fall back until its by-product leaves, or until a further step uses it up, which is assumed to take a second. An H atom that splits off an arriving molecule on a metal is assumed not to return. This method's transition states missed our check against measurements: r²SCAN+rVV10 put 18 of 19, mostly of small molecules on silicon and metals, lower against the gas than experiments do, and was off by 0.38 eV on average (76% of their mean size, or 3.7 decades in a rate at 250 °C), and rev-vdW-DF2 by 0.30 eV (59%). A second check judged r²SCAN+rVV10's mean errors by pass marks that we fixed beforehand. Its measurements are mostly of small molecules, and its desorptions mostly of weakly bound ones, near 200 K. The 55 free-energy barriers to desorption from metals were 22% off, mostly too high, which passes, but is no better than guessing one value for all (rev-vdW-DF2 was 30% off, mostly too low, and misses). Without Au and Ag r²SCAN+rVV10's error is 32%, which would miss. The 31 on bare oxides and graphite were 18% off, which passes (rev-vdW-DF2 was 29% off, and misses). The 20 prefactors of desorption were 1.5 decades off, mostly too high, which only just passes, but is no better than guessing one value for all. The 16 free-energy barriers to a first reaction on metals were 26% off, mostly too low, which misses (rev-vdW-DF2 was 26% off, mostly too low, and misses). The 14 free-energy barriers to a layer's decomposition on metals were 51% off, mostly too high, which misses, and is no better than guessing one value for all (rev-vdW-DF2 was 50% off, and misses). The worst was four times too high, in a perfect layer that left its fragments no free site, and 3 more layers gave no value. The 10 chances that a precursor reacts at a collision were 4.2 decades off, too high in 8, which misses, and is no better than guessing one value for all (rev-vdW-DF2 was 4.0 decades off, too high in 8, and misses). About half of those references are our estimates from the dose that saturates a face, whereas the calculation is for its best site. The 12 chances that H₂ or CH₄ reacts at a collision with a metal were 1.6 decades off, too high in 12, which passes (rev-vdW-DF2 was 1.0 decades off, too high in 10, and passes). The 43 full layers' densities were 27% off, which misses. On metals the outcome was right for 42 of 43 molecules that react on heating, and 18 of 27 that leave whole, which misses. Another 5 of its slowest cases hadn't ended. No rate was checked for a precursor of Mo, Ru or Hf, on a native oxide, or for any precursor on a layer. These are calculated steps on ideal slabs, and no forecast of whether or where a film grows, even where the methods agree. A rule that we built on such steps called 22 of 50 published cases of selective deposition rightly (44%), where always saying “no selectivity” gets 25."], "members": [{"member": "AcOH [acetic acid]", "note": "C₂H₃O₂* + H₂ → AcOH + H*. One of its bonds parts where no saddle was located, so its saddle is that of another stage. In r²SCAN+rVV10 its products lie 0.76 eV above that top, which can matter more to its rate. The layer is crowded, in that its weakest molecule gains 0.3 eV less than a lone one in r²SCAN+rVV10. Any one molecule's loss can relieve that, so a fast loss may only thin the layer. ", "r²SCAN+rVV10": 0.83, "rev-vdW-DF2": 0.79, "optB88-vdW": 0.83}, {"member": "BuSH [butanethiol]", "note": "C₄H₉S* + H₂ → BuSH + H*. A stretch of its way has no located saddle, and a higher one may lie there. In r²SCAN+rVV10 its products lie 1.08 eV above that top, which can matter more to its rate. The layer is crowded, in that its weakest molecule gains 0.7 eV less than a lone one in r²SCAN+rVV10. Any one molecule's loss can relieve that, so a fast loss may only thin the layer. ", "r²SCAN+rVV10": 0.76, "rev-vdW-DF2": 0.76, "optB88-vdW": 0.78}, {"member": "EtOH [ethanol]", "note": "C₂H₅O* + H₂ → EtOH + H*. Bonds changed as its surface was relaxed, so that may differ from its description. Bonds other than its own changed too, and the energies include that. In r²SCAN+rVV10 its products lie 0.74 eV above that top, which can matter more to its rate. The layer is crowded, in that its weakest molecule gains 1.0 eV less than a lone one in r²SCAN+rVV10. Any one molecule's loss can relieve that, so a fast loss may only thin the layer.", "r²SCAN+rVV10": 0.82, "rev-vdW-DF2": 0.81, "optB88-vdW": 0.87}, {"member": "Hacac [acetylacetone (enol)]", "note": "C₅H₇O₂* + H₂ → Hacac + H*. Its top is no saddle, but a structure on the way that stands in for one, so it's rough. An estimate of a top's vibrations is raised by 0.07 eV at 500 K, which is the median excess of the calculated ones in like losses. In r²SCAN+rVV10 its products lie 1.57 eV above that top, which can matter more to its rate.", "r²SCAN+rVV10": 0.9, "rev-vdW-DF2": 0.94, "optB88-vdW": 1.01}, {"member": "SiMe₃(NMe₂) [(dimethylamino)trimethylsilane]", "note": "C₅H₁₄NSi* + H₂ → SiMe₃(NMe₂) + H*. ", "r²SCAN+rVV10": 1.0, "rev-vdW-DF2": 0.94, "optB88-vdW": 0.99}, {"member": "aniline", "note": "C₆H₆N* + H₂ → aniline + H*. Bonds other than its own changed too, and the energies include that. In r²SCAN+rVV10 its products lie 0.54 eV above that top, which can matter more to its rate. The layer is crowded, in that its weakest molecule gains 0.7 eV less than a lone one in r²SCAN+rVV10. Any one molecule's loss can relieve that, so a fast loss may only thin the layer.", "r²SCAN+rVV10": 0.84, "rev-vdW-DF2": 0.85, "optB88-vdW": 0.91}, {"member": "hexyne [3-hexyne]", "note": "C₆H₉* + H₂ → hexyne + H*. Bonds other than its own changed too, and the energies include that. In r²SCAN+rVV10 its products lie 1.27 eV above that top, which can matter more to its rate. ", "r²SCAN+rVV10": 0.48, "rev-vdW-DF2": 0.5, "optB88-vdW": 0.56}]}, {"quantity": "the fastest reaction's barrier from the bound molecule, in eV", "methods_and_checks": ["Each member is the first loss from one small, full layer, of a molecule from its better-held half (or of the nearest pairs, for a disulfide). A molecule's going back as it came is left out of the losses by heat. Which sorts were searched depends on what lies near those molecules, such as a proton of the face's, so a difference between members may be their packings' doing. A lower path, or another reaction altogether, may exist. Plane-wave PAW DFT on slabs in the DFT code. Learned potentials proposed the structures, r²SCAN+rVV10 converged them, and any other method is a single point on those. Energies have no zero-point terms. The fastest of the searched reactions is taken for each member, by transition-state theory at 250 °C and 10 Pa, so its sort can change along the series. No rate can exceed the gas's collisions with a site. A star marks what is bound to the surface, and an amorphous face is one small patch, whose sites may not be typical. A product can fall back until its by-product leaves, or until a further step uses it up, which is assumed to take a second. An H atom that splits off an arriving molecule on a metal is assumed not to return. This method's transition states missed our check against measurements: r²SCAN+rVV10 put 18 of 19, mostly of small molecules on silicon and metals, lower against the gas than experiments do, and was off by 0.38 eV on average (76% of their mean size, or 3.7 decades in a rate at 250 °C), and rev-vdW-DF2 by 0.30 eV (59%). A second check judged r²SCAN+rVV10's mean errors by pass marks that we fixed beforehand. Its measurements are mostly of small molecules, and its desorptions mostly of weakly bound ones, near 200 K. The 55 free-energy barriers to desorption from metals were 22% off, mostly too high, which passes, but is no better than guessing one value for all (rev-vdW-DF2 was 30% off, mostly too low, and misses). Without Au and Ag r²SCAN+rVV10's error is 32%, which would miss. The 31 on bare oxides and graphite were 18% off, which passes (rev-vdW-DF2 was 29% off, and misses). The 20 prefactors of desorption were 1.5 decades off, mostly too high, which only just passes, but is no better than guessing one value for all. The 16 free-energy barriers to a first reaction on metals were 26% off, mostly too low, which misses (rev-vdW-DF2 was 26% off, mostly too low, and misses). The 14 free-energy barriers to a layer's decomposition on metals were 51% off, mostly too high, which misses, and is no better than guessing one value for all (rev-vdW-DF2 was 50% off, and misses). The worst was four times too high, in a perfect layer that left its fragments no free site, and 3 more layers gave no value. The 10 chances that a precursor reacts at a collision were 4.2 decades off, too high in 8, which misses, and is no better than guessing one value for all (rev-vdW-DF2 was 4.0 decades off, too high in 8, and misses). About half of those references are our estimates from the dose that saturates a face, whereas the calculation is for its best site. The 12 chances that H₂ or CH₄ reacts at a collision with a metal were 1.6 decades off, too high in 12, which passes (rev-vdW-DF2 was 1.0 decades off, too high in 10, and passes). The 43 full layers' densities were 27% off, which misses. On metals the outcome was right for 42 of 43 molecules that react on heating, and 18 of 27 that leave whole, which misses. Another 5 of its slowest cases hadn't ended. No rate was checked for a precursor of Mo, Ru or Hf, on a native oxide, or for any precursor on a layer. These are calculated steps on ideal slabs, and no forecast of whether or where a film grows, even where the methods agree. A rule that we built on such steps called 22 of 50 published cases of selective deposition rightly (44%), where always saying “no selectivity” gets 25."], "members": [{"member": "AcOH [acetic acid]", "note": "C₂H₃O₂* + H₂ → AcOH + H*. One of its bonds parts where no saddle was located, so its saddle is that of another stage. In r²SCAN+rVV10 its products lie 0.76 eV above that top, which can matter more to its rate. The layer is crowded, in that its weakest molecule gains 0.3 eV less than a lone one in r²SCAN+rVV10. Any one molecule's loss can relieve that, so a fast loss may only thin the layer. ", "r²SCAN+rVV10": 0.93, "rev-vdW-DF2": 0.89, "optB88-vdW": 0.96}, {"member": "BuSH [butanethiol]", "note": "C₄H₉S* + H₂ → BuSH + H*. A stretch of its way has no located saddle, and a higher one may lie there. In r²SCAN+rVV10 its products lie 1.08 eV above that top, which can matter more to its rate. The layer is crowded, in that its weakest molecule gains 0.7 eV less than a lone one in r²SCAN+rVV10. Any one molecule's loss can relieve that, so a fast loss may only thin the layer. ", "r²SCAN+rVV10": 0.79, "rev-vdW-DF2": 0.8, "optB88-vdW": 0.84}, {"member": "EtOH [ethanol]", "note": "C₂H₅O* + H₂ → EtOH + H*. Bonds changed as its surface was relaxed, so that may differ from its description. Bonds other than its own changed too, and the energies include that. In r²SCAN+rVV10 its products lie 0.74 eV above that top, which can matter more to its rate. The layer is crowded, in that its weakest molecule gains 1.0 eV less than a lone one in r²SCAN+rVV10. Any one molecule's loss can relieve that, so a fast loss may only thin the layer.", "r²SCAN+rVV10": 0.86, "rev-vdW-DF2": 0.85, "optB88-vdW": 0.94}, {"member": "Hacac [acetylacetone (enol)]", "note": "C₅H₇O₂* + H₂ → Hacac + H*. Its top is no saddle, but a structure on the way that stands in for one, so it's rough. An estimate of a top's vibrations is raised by 0.07 eV at 500 K, which is the median excess of the calculated ones in like losses. In r²SCAN+rVV10 its products lie 1.57 eV above that top, which can matter more to its rate.", "r²SCAN+rVV10": 0.95, "rev-vdW-DF2": 1.01, "optB88-vdW": 1.1}, {"member": "SiMe₃(NMe₂) [(dimethylamino)trimethylsilane]", "note": "C₅H₁₄NSi* + H₂ → SiMe₃(NMe₂) + H*. ", "r²SCAN+rVV10": 1.35, "rev-vdW-DF2": 1.26, "optB88-vdW": 1.3}, {"member": "aniline", "note": "C₆H₆N* + H₂ → aniline + H*. Bonds other than its own changed too, and the energies include that. In r²SCAN+rVV10 its products lie 0.54 eV above that top, which can matter more to its rate. The layer is crowded, in that its weakest molecule gains 0.7 eV less than a lone one in r²SCAN+rVV10. Any one molecule's loss can relieve that, so a fast loss may only thin the layer.", "r²SCAN+rVV10": 1.04, "rev-vdW-DF2": 0.99, "optB88-vdW": 1.05}, {"member": "hexyne [3-hexyne]", "note": "C₆H₉* + H₂ → hexyne + H*. Bonds other than its own changed too, and the energies include that. In r²SCAN+rVV10 its products lie 1.27 eV above that top, which can matter more to its rate. ", "r²SCAN+rVV10": 0.6, "rev-vdW-DF2": 0.6, "optB88-vdW": 0.62}]}, {"quantity": "the fastest reaction's effective free-energy barrier G at 250 °C and 10 Pa, in eV, such that its rate for a site is (kT/h) exp(−G/kT)", "methods_and_checks": ["Each member is the first loss from one small, full layer, of a molecule from its better-held half (or of the nearest pairs, for a disulfide). A molecule's going back as it came is left out of the losses by heat. Which sorts were searched depends on what lies near those molecules, such as a proton of the face's, so a difference between members may be their packings' doing. A lower path, or another reaction altogether, may exist. Plane-wave PAW DFT on slabs in the DFT code. Learned potentials proposed the structures, r²SCAN+rVV10 converged them, and any other method is a single point on those. Energies have no zero-point terms. The fastest of the searched reactions is taken for each member, by transition-state theory at 250 °C and 10 Pa, so its sort can change along the series. No rate can exceed the gas's collisions with a site. A star marks what is bound to the surface, and an amorphous face is one small patch, whose sites may not be typical. A product can fall back until its by-product leaves, or until a further step uses it up, which is assumed to take a second. An H atom that splits off an arriving molecule on a metal is assumed not to return. This method's transition states missed our check against measurements: r²SCAN+rVV10 put 18 of 19, mostly of small molecules on silicon and metals, lower against the gas than experiments do, and was off by 0.38 eV on average (76% of their mean size, or 3.7 decades in a rate at 250 °C), and rev-vdW-DF2 by 0.30 eV (59%). A second check judged r²SCAN+rVV10's mean errors by pass marks that we fixed beforehand. Its measurements are mostly of small molecules, and its desorptions mostly of weakly bound ones, near 200 K. The 55 free-energy barriers to desorption from metals were 22% off, mostly too high, which passes, but is no better than guessing one value for all (rev-vdW-DF2 was 30% off, mostly too low, and misses). Without Au and Ag r²SCAN+rVV10's error is 32%, which would miss. The 31 on bare oxides and graphite were 18% off, which passes (rev-vdW-DF2 was 29% off, and misses). The 20 prefactors of desorption were 1.5 decades off, mostly too high, which only just passes, but is no better than guessing one value for all. The 16 free-energy barriers to a first reaction on metals were 26% off, mostly too low, which misses (rev-vdW-DF2 was 26% off, mostly too low, and misses). The 14 free-energy barriers to a layer's decomposition on metals were 51% off, mostly too high, which misses, and is no better than guessing one value for all (rev-vdW-DF2 was 50% off, and misses). The worst was four times too high, in a perfect layer that left its fragments no free site, and 3 more layers gave no value. The 10 chances that a precursor reacts at a collision were 4.2 decades off, too high in 8, which misses, and is no better than guessing one value for all (rev-vdW-DF2 was 4.0 decades off, too high in 8, and misses). About half of those references are our estimates from the dose that saturates a face, whereas the calculation is for its best site. The 12 chances that H₂ or CH₄ reacts at a collision with a metal were 1.6 decades off, too high in 12, which passes (rev-vdW-DF2 was 1.0 decades off, too high in 10, and passes). The 43 full layers' densities were 27% off, which misses. On metals the outcome was right for 42 of 43 molecules that react on heating, and 18 of 27 that leave whole, which misses. Another 5 of its slowest cases hadn't ended. No rate was checked for a precursor of Mo, Ru or Hf, on a native oxide, or for any precursor on a layer. These are calculated steps on ideal slabs, and no forecast of whether or where a film grows, even where the methods agree. A rule that we built on such steps called 22 of 50 published cases of selective deposition rightly (44%), where always saying “no selectivity” gets 25."], "members": [{"member": "AcOH [acetic acid]", "note": "C₂H₃O₂* + H₂ → AcOH + H*. One of its bonds parts where no saddle was located, so its saddle is that of another stage. In r²SCAN+rVV10 its products lie 0.76 eV above that top, which can matter more to its rate. In r²SCAN+rVV10 that rate is 10^-6.9 s⁻¹. The layer is crowded, in that its weakest molecule gains 0.3 eV less than a lone one in r²SCAN+rVV10. Any one molecule's loss can relieve that, so a fast loss may only thin the layer. ", "r²SCAN+rVV10": 2.06, "rev-vdW-DF2": 1.96, "optB88-vdW": 2.11}, {"member": "BuSH [butanethiol]", "note": "C₄H₉S* + H₂ → BuSH + H*. A stretch of its way has no located saddle, and a higher one may lie there. In r²SCAN+rVV10 its products lie 1.08 eV above that top, which can matter more to its rate. In r²SCAN+rVV10 that rate is 10^-9.1 s⁻¹. The layer is crowded, in that its weakest molecule gains 0.7 eV less than a lone one in r²SCAN+rVV10. Any one molecule's loss can relieve that, so a fast loss may only thin the layer. ", "r²SCAN+rVV10": 2.3, "rev-vdW-DF2": 2.32, "optB88-vdW": 2.52}, {"member": "EtOH [ethanol]", "note": "C₂H₅O* + H₂ → EtOH + H*. Bonds changed as its surface was relaxed, so that may differ from its description. Bonds other than its own changed too, and the energies include that. In r²SCAN+rVV10 its products lie 0.74 eV above that top, which can matter more to its rate. In r²SCAN+rVV10 that rate is 10^-8.3 s⁻¹. The layer is crowded, in that its weakest molecule gains 1.0 eV less than a lone one in r²SCAN+rVV10. Any one molecule's loss can relieve that, so a fast loss may only thin the layer.", "r²SCAN+rVV10": 2.22, "rev-vdW-DF2": 2.14, "optB88-vdW": 2.35}, {"member": "Hacac [acetylacetone (enol)]", "note": "C₅H₇O₂* + H₂ → Hacac + H*. Its top is no saddle, but a structure on the way that stands in for one, so it's rough. An estimate of a top's vibrations is raised by 0.07 eV at 500 K, which is the median excess of the calculated ones in like losses. In r²SCAN+rVV10 its products lie 1.57 eV above that top, which can matter more to its rate. In r²SCAN+rVV10 that rate is 10^-16.2 s⁻¹.", "r²SCAN+rVV10": 3.03, "rev-vdW-DF2": 2.96, "optB88-vdW": 3.29}, {"member": "SiMe₃(NMe₂) [(dimethylamino)trimethylsilane]", "note": "C₅H₁₄NSi* + H₂ → SiMe₃(NMe₂) + H*. In r²SCAN+rVV10 that rate is 10^-6.7 s⁻¹. ", "r²SCAN+rVV10": 2.05, "rev-vdW-DF2": 1.99, "optB88-vdW": 2.04}, {"member": "aniline", "note": "C₆H₆N* + H₂ → aniline + H*. Bonds other than its own changed too, and the energies include that. In r²SCAN+rVV10 its products lie 0.54 eV above that top, which can matter more to its rate. In r²SCAN+rVV10 that rate is 10^-6.8 s⁻¹. The layer is crowded, in that its weakest molecule gains 0.7 eV less than a lone one in r²SCAN+rVV10. Any one molecule's loss can relieve that, so a fast loss may only thin the layer.", "r²SCAN+rVV10": 2.06, "rev-vdW-DF2": 2.05, "optB88-vdW": 2.32}, {"member": "hexyne [3-hexyne]", "note": "C₆H₉* + H₂ → hexyne + H*. Bonds other than its own changed too, and the energies include that. In r²SCAN+rVV10 its products lie 1.27 eV above that top, which can matter more to its rate. In r²SCAN+rVV10 that rate is 10^-8.5 s⁻¹. ", "r²SCAN+rVV10": 2.24, "rev-vdW-DF2": 2.19, "optB88-vdW": 2.29}]}]}